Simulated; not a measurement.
{"formula": "C12H18BrNO3", "space_group": "P2_1", "property": "electric field gradients and quadrupole couplings", "method": {"name": "r²SCAN+rVV10", "program": "dft", "known_error": "In our tests on 74 crystals, 83 quadrupole couplings of various elements lay typically 10% from the measured ones, and within 25% four times in five, though small ones can be far off."}, "notes": ["The gradients are for atoms at rest. Vzz is the tensor's principal value of largest size. A coupling is the size of eQVzz/h, for the isotope's tabulated quadrupole moment Q (Stone, IAEA, INDC(NDS)-0833, 2021). A site's number counts its element's sites in the structure's order.", "Our tests had no ²H, and no ¹⁴N in a molecule. Where water or a CH₃, NH₃ or NH₄ group turns, a measured coupling is an average, and can be far smaller.", "The remaining notes are on the crystal's structure and ground state.", "In a crystal of molecules, the gap in r²SCAN+rVV10 was typically 35 to 45% narrower than by G₀W₀ in our tests."], "caution": "Some of these results are doubtful; see the notes after them.", "structure": {"cell": {"a": 9.829, "b": 6.13, "c": 10.593, "beta": 93.26}, "sites": [["C", "2a", 0.0105, 0, 0.1231], ["C", "2a", 0.1411, 0.3247, 0.2153], ["C", "2a", 0.1407, 0.129, 0.1327], ["C", "2a", 0.1783, 0.8704, 0.4975], ["C", "2a", 0.1846, 0.6324, 0.4565], ["C", "2a", 0.2396, 0.487, 0.5649], ["C", "2a", 0.2438, 0.1009, 0.0566], ["C", "2a", 0.2396, 0.9481, 0.9491], ["C", "2a", 0.2666, 0.6138, 0.3377], ["C", "2a", 0.2823, 0.0503, 0.8282], ["C", "2a", 0.3755, 0.274, 0.3164], ["C", "2a", 0.4206, 0.634, 0.3611], ["H", "2a", 0.0399, 0.5089, 0.9714], ["H", "2a", 0.0608, 0.5615, 0.8103], ["H", "2a", 0.0298, 0.8275, 0.1439], ["H", "2a", 0.0812, 0.5797, 0.4281], ["H", "2a", 0.118, 0.8865, 0.5805], ["H", "2a", 0.1317, 0.9724, 0.422], ["H", "2a", 0.1429, 0.864, 0.9353], ["H", "2a", 0.1723, 0.4973, 0.6432], ["H", "2a", 0.2033, 0.1661, 0.7955], ["H", "2a", 0.2435, 0.3154, 0.5372], ["H", "2a", 0.2293, 0.7323, 0.2673], ["H", "2a", 0.2801, 0.9345, 0.5221], ["H", "2a", 0.2931, 0.9284, 0.7547], ["H", "2a", 0.3339, 0.2033, 0.067], ["H", "2a", 0.3414, 0.5365, 0.6012], ["H", "2a", 0.378, 0.1388, 0.8442], ["H", "2a", 0.4518, 0.716, 0.4489], ["H", "2a", 0.4678, 0.7116, 0.2824], ["O", "2a", 0.0376, 0.436, 0.2184], ["O", "2a", 0.3943, 0.0809, 0.3072], ["O", "2a", 0.4687, 0.4101, 0.3702], ["N", "2a", 0.2588, 0.3943, 0.2811], ["Br", "2a", 0.3695, 0.6999, 0.9947]], "relaxed_in": "r²SCAN+rVV10", "starting_structure": "a measured one from the Crystallography Open Database"}, "values": {"sites": {"C1": {"Vzz_1e21_V_per_m2": 1.07, "asymmetry": 0.24}, "C2": {"Vzz_1e21_V_per_m2": 3.44, "asymmetry": 0.82}, "C3": {"Vzz_1e21_V_per_m2": 2.04, "asymmetry": 0.95}, "C4": {"Vzz_1e21_V_per_m2": 0.52, "asymmetry": 0.52}, "C5": {"Vzz_1e21_V_per_m2": -0.9, "asymmetry": 0.63}, "C6": {"Vzz_1e21_V_per_m2": 0.5, "asymmetry": 0.6}, "C7": {"Vzz_1e21_V_per_m2": 2.98, "asymmetry": 0.44}, "C8": {"Vzz_1e21_V_per_m2": 5.11, "asymmetry": 0.21}, "C9": {"Vzz_1e21_V_per_m2": 3.52, "asymmetry": 0.28}, "C10": {"Vzz_1e21_V_per_m2": 1.15, "asymmetry": 0.19}, "C11": {"Vzz_1e21_V_per_m2": -2.46, "asymmetry": 0.74}, "C12": {"Vzz_1e21_V_per_m2": 5.14, "asymmetry": 0.26}, "H1": {"Vzz_1e21_V_per_m2": 2.76, "asymmetry": 0.02, "isotope": "2H", "quadrupole_coupling_size_MHz": 0.191, "highest_NQR_line_MHz": 0.144}, "H2": {"Vzz_1e21_V_per_m2": 2.83, "asymmetry": 0.03, "isotope": "2H", "quadrupole_coupling_size_MHz": 0.196, "highest_NQR_line_MHz": 0.149}, "H3": {"Vzz_1e21_V_per_m2": 2.7, "asymmetry": 0.03, "isotope": "2H", "quadrupole_coupling_size_MHz": 0.187, "highest_NQR_line_MHz": 0.142}, "H4": {"Vzz_1e21_V_per_m2": 2.7, "asymmetry": 0.01, "isotope": "2H", "quadrupole_coupling_size_MHz": 0.187, "highest_NQR_line_MHz": 0.14}, "H5": {"Vzz_1e21_V_per_m2": 2.76, "asymmetry": 0.02, "isotope": "2H", "quadrupole_coupling_size_MHz": 0.191, "highest_NQR_line_MHz": 0.144}, "H6": {"Vzz_1e21_V_per_m2": 2.81, "asymmetry": 0.03, "isotope": "2H", "quadrupole_coupling_size_MHz": 0.194, "highest_NQR_line_MHz": 0.147}, "H7": {"Vzz_1e21_V_per_m2": 2.75, "asymmetry": 0.03, "isotope": "2H", "quadrupole_coupling_size_MHz": 0.19, "highest_NQR_line_MHz": 0.144}, "H8": {"Vzz_1e21_V_per_m2": 2.85, "asymmetry": 0.03, "isotope": "2H", "quadrupole_coupling_size_MHz": 0.197, "highest_NQR_line_MHz": 0.149}, "H9": {"Vzz_1e21_V_per_m2": 2.78, "asymmetry": 0.04, "isotope": "2H", "quadrupole_coupling_size_MHz": 0.192, "highest_NQR_line_MHz": 0.146}, "H10": {"Vzz_1e21_V_per_m2": 2.8, "asymmetry": 0.03, "isotope": "2H", "quadrupole_coupling_size_MHz": 0.193, "highest_NQR_line_MHz": 0.146}, "H11": {"Vzz_1e21_V_per_m2": 2.69, "asymmetry": 0.05, "isotope": "2H", "quadrupole_coupling_size_MHz": 0.186, "highest_NQR_line_MHz": 0.142}, "H12": {"Vzz_1e21_V_per_m2": 2.77, "asymmetry": 0.04, "isotope": "2H", "quadrupole_coupling_size_MHz": 0.191, "highest_NQR_line_MHz": 0.145}, "H13": {"Vzz_1e21_V_per_m2": 2.82, "asymmetry": 0.04, "isotope": "2H", "quadrupole_coupling_size_MHz": 0.195, "highest_NQR_line_MHz": 0.148}, "H14": {"Vzz_1e21_V_per_m2": 2.79, "asymmetry": 0.08, "isotope": "2H", "quadrupole_coupling_size_MHz": 0.193, "highest_NQR_line_MHz": 0.149}, "H15": {"Vzz_1e21_V_per_m2": 2.71, "asymmetry": 0.03, "isotope": "2H", "quadrupole_coupling_size_MHz": 0.187, "highest_NQR_line_MHz": 0.142}, "H16": {"Vzz_1e21_V_per_m2": 2.79, "asymmetry": 0.04, "isotope": "2H", "quadrupole_coupling_size_MHz": 0.193, "highest_NQR_line_MHz": 0.147}, "H17": {"Vzz_1e21_V_per_m2": 2.7, "asymmetry": 0.06, "isotope": "2H", "quadrupole_coupling_size_MHz": 0.186, "highest_NQR_line_MHz": 0.143}, "H18": {"Vzz_1e21_V_per_m2": 2.74, "asymmetry": 0.06, "isotope": "2H", "quadrupole_coupling_size_MHz": 0.189, "highest_NQR_line_MHz": 0.145}, "O1": {"Vzz_1e21_V_per_m2": -15.9, "asymmetry": 0.03, "isotope": "17O", "quadrupole_coupling_size_MHz": 9.83, "highest_NQR_line_MHz": 2.95}, "O2": {"Vzz_1e21_V_per_m2": -13.5, "asymmetry": 0.31, "isotope": "17O", "quadrupole_coupling_size_MHz": 8.34, "highest_NQR_line_MHz": 2.46}, "O3": {"Vzz_1e21_V_per_m2": 15.3, "asymmetry": 0.63, "isotope": "17O", "quadrupole_coupling_size_MHz": 9.45, "highest_NQR_line_MHz": 2.66}, "N": {"Vzz_1e21_V_per_m2": -7.89, "asymmetry": 0.08, "isotope": "14N", "quadrupole_coupling_size_MHz": 3.9, "highest_NQR_line_MHz": 3.0}, "Br": {"Vzz_1e21_V_per_m2": 66.9, "asymmetry": 0.02, "Vzz_axis": "towards a neighbouring C", "isotope": "79Br", "quadrupole_coupling_size_MHz": 499, "highest_NQR_line_MHz": 250}}}, "ground_state": {"method": "r²SCAN+rVV10", "program": "dft", "energy_above_hull_meV_per_atom": 182, "magnetic_order": "none"}, "notes_on_the_results": {"notes": ["Among the atoms of Br, Vzz lies along 2 different directions.", "By Löwdin's projections, Br's p orbital along the axis of Vzz holds 1.27 electrons, and the two across it 1.96 each on average. These counts move charge from anions to cations, so they compare only between sites with like neighbours, and to about 0.03 electron. In our tests such counts followed large changes of a gradient, but not always those of about 10%.", "Where the asymmetry is near 1, Vzz's sign and axis say little.", "The remaining notes are on the crystal's structure and ground state.", "Its volume ends 6% smaller than in the measured structure from which it began. The calculation leaves out thermal and zero-point expansion."]}, "run_times": {"this_property": ["r²SCAN+rVV10 single point with electric field gradients (70 atoms, 60 k-points): 22 s on 16 vCPUs (AMD EPYC).", "r²SCAN+rVV10 single point (70 atoms, 60 k-points): 59 s on 16 vCPUs (Intel Xeon).", "Together these used 22 vCPU-minutes."]}}